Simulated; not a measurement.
{"formula": "Ni8Al2Sb", "space_group": "C2/m", "property": "Mössbauer parameters", "of": {"nucleus": "121Sb"}, "method": {"name": "r²SCAN", "program": "dft", "known_error": "In our tests its isomer shifts missed 16 measured ones by 0.5 mm/s on average, and its quadrupole couplings missed 83 measured ones of various elements, three of them Sb's, by 10% in the median."}, "notes": ["The parameters are for atoms at rest. Velocities are for the γ ray of 37.13 keV. The coupling is eQVzz, for the ground level's tabulated quadrupole moment Q of −543 mb (Stone, IAEA, INDC(NDS)-0833, 2021).", "The isomer shift is against InSb, from the density at the nucleus by a straight line that is fitted to the measured shifts of 16 sites. In our tests that line put InSb itself at +0.47 mm/s, and not at zero. How well it ranks similar crystals hasn't been tested.", "Spin–orbit coupling is left out, which can move the gradients at and beside Sb. In our tests it moved some heavy elements' by next to nothing, and Bi's in Bi₂Se₃ by over half."], "values": {"sites": {"Sb": {"isomer_shift_mm_per_s": 3.24, "quadrupole_coupling_mm_per_s": 2.77, "Vzz_1e21_V_per_m2": -6.33, "asymmetry": 0.29, "Vzz_axis": "at 19° to its shortest bond (to Ni)"}}}, "structure": {"cell": {"a": 12.821, "b": 3.672, "c": 5.674, "beta": 105.78}, "sites": [["Ni", "4i", 0.0942, 0, 0.4658], ["Ni", "4i", 0.1822, 0, 0.9153], ["Ni", "4i", 0.3527, 0, 0.7983], ["Ni", "4i", 0.458, 0, 0.2824], ["Al", "4i", 0.2796, 0, 0.3473], ["Sb", "2a", 0, 0, 0]], "relaxed_in": "r²SCAN", "starting_structure": "a calculated one from the Alexandria database"}, "ground_state": {"method": "r²SCAN", "program": "dft", "energy_above_hull_meV_per_atom": 82, "magnetic_order": "none"}, "notes_on_the_results": {"notes": ["By Löwdin's projections, Sb's valence shell holds 1.57 s and 3.64 p electrons, of which the p orbital along the axis of Vzz holds 1.24 electrons, and the two across it 1.20 each on average. These counts move charge from anions to cations, so they compare only between sites with like neighbours, and to about 0.03 electron. In our tests an imbalance of under 0.2 electron followed the gradient poorly. In a few test crystals an s electron was worth about −19 mm/s of shift, and a p electron +1."]}, "run_times": {"this_property": ["r²SCAN single point with electric field gradients, 2 runs (11 atoms): 30 s (800 k-points) and 38 s (1,617 k-points) on 16 vCPUs.", "r²SCAN single point (11 atoms, 800 k-points): 36 s on 16 vCPUs (Intel Xeon).", "Together these used 28 vCPU-minutes."]}}